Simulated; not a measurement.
{"formula": "K2Fe(SO4)2·2H2O", "space_group": "P-1", "property": "magnetic ground state among collinear orders", "method": {"name": "r²SCAN+U (U = 2.5 eV on Fe)", "program": "dft", "known_error": "On oxides and halides with a U in our tests, it told rightly whether a magnet has a net moment or is an antiferromagnet in 158 of 184, missed measured ordered moments by 0.3 μB on average, and gave an order to 10 of 11 that really have none. Its competing phases and elements may have used one too. Put on one zero, their energies agreed within 0.13 meV per atom in nine of ten, but about one magnetic run in fifty ended in another state."}, "notes": ["The moments are spins alone, and a site's is that within a sphere whose radius is about 0.4 of its atom's shortest bond.", "In our tests on oxides, the gap in r²SCAN with a U missed measured ones by 0.5 eV on average, and was about as often too wide as too narrow."], "caution": "Some of these results are doubtful; see the notes after them.", "values": {"magnetic_order": "antiferromagnetic", "kind_of_order_is_decided_in_this_method": true, "net_moment_μB_per_formula_unit": 0.0, "site_moments_μB": {"Fe": [3.5, -3.5]}, "list_of_orders": [{"order": "the ground state's order (spins opposed in all of the Fe–Fe pairs at 5.38 Å, all at 6.47 Å and all at 7.28 Å)", "energy_meV_per_magnetic_atom": -2.9}, {"order": "spins opposed in all of the Fe–Fe pairs at 5.38 Å, none at 6.47 Å and all at 7.28 Å", "energy_meV_per_magnetic_atom": -2.9}, {"order": "spins opposed in all of the Fe–Fe pairs at 5.38 Å, none at 6.47 Å and none at 7.28 Å", "energy_meV_per_magnetic_atom": -2.8}, {"order": "spins opposed in all of the Fe–Fe pairs at 5.38 Å, all at 6.47 Å and none at 7.28 Å", "energy_meV_per_magnetic_atom": -2.7}, {"order": "parallel spins", "energy_meV_per_magnetic_atom": 0}]}, "structure": {"cell": {"a": 5.384, "b": 6.466, "c": 7.277, "alpha": 110.37, "beta": 95.7, "gamma": 105.89}, "sites": [["K", "2i", 0.2841, 0.6777, 0.2618], ["Fe", "1a", 0, 0, 0], ["H", "2i", 0.1334, 0.9649, 0.6725], ["H", "2i", 0.1646, 0.1611, 0.3969], ["S", "2i", 0.3618, 0.6923, 0.7772], ["O", "2i", 0.0355, 0.0152, 0.3011], ["O", "2i", 0.1576, 0.7265, 0.9011], ["O", "2i", 0.2696, 0.4487, 0.6324], ["O", "2i", 0.4015, 0.857, 0.6749], ["O", "2i", 0.3877, 0.261, 0.0847]], "relaxed_in": "r²SCAN+U (U = 2.5 eV on Fe)", "starting_structure": "a calculated one from the Materials Project"}, "ground_state": {"method": "r²SCAN+U", "program": "dft", "energy_above_hull_meV_per_atom": 0}, "notes_on_the_results": {"notes": ["By their coarse meshes of k-points, the list's energies can be several meV off.", "Spins are opposed in all of the Fe–Fe pairs at 5.38 Å and in all at 6.47 Å. The spins form alternating (1 −1 1) layers, 4.0 Å apart.", "This is the lowest state found from nine collinear starts. The list's distances and energies, per Fe, are from rougher runs with fewer k-points, on the structure relaxed from parallel spins. With the full k-points, and relaxed only where that promised a gain, this state lies 2.9 meV per Fe below parallel spins. Relaxing this order promised next to no gain, so its structure is the one to which the parallel start relaxed. The list leaves out further states, from −0.2 up.", "The electrons with a U may settle in several states, and this is the lowest that a search found in this cell."]}}